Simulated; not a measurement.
{"formula": "Ba2DyCu4O8", "space_group": "Cmmm", "property": "magnetic moments under pressure", "method": {"name": "r²SCAN, from cells of slightly less and more volume with the shape and atoms relaxed, at 0 K", "program": "our DFT code", "known_error": "In our tests of r²SCAN on three strongly magnetic metals, the net moment's fall with pressure was within 12% of the measured one in two of them, but three times too small in YFe₂, and in 29 crystals whose d ln m/d ln V was 1 or more, another meta-GGA found no magnetic order in half, and typically differed by a factor of two in the rest; none of those tests used our PAW files with 4f in the core."}, "notes": ["The remaining notes are on the crystal's structure and ground state.", "Dy is calculated as trivalent, with its 4f electrons held in the core, so their moment and levels are left out. Its PAW file is pslibrary's, regenerated with an added f projector that was set by agreement with VASP.", "Without a U, r²SCAN can turn an insulating oxide or halide with moments into a metal.", "r²SCAN can give a metal moments that are too large, or that the real one lacks, and can choose the wrong order."], "values": {"log_moment_slope_with_log_volume": 0.19, "hydrostatic_bulk_modulus_GPa": 112}, "structure": {"cell": {"a": 3.852, "b": 27.091, "c": 3.855}, "sites": [["Ba", "4i", 0, 0.1351, 0], ["Dy", "2a", 0, 0, 0], ["Cu", "4j", 0, 0.2872, 0.5], ["Cu", "4j", 0, 0.4392, 0.5], ["O", "4i", 0, 0.4474, 0], ["O", "4j", 0, 0.0523, 0.5], ["O", "4j", 0, 0.2182, 0.5], ["O", "4j", 0, 0.3544, 0.5]], "relaxed_in": "r²SCAN", "starting_structure": "a calculated one from the Materials Project"}, "ground_state": {"method": "r²SCAN", "program": "our DFT code", "energy_above_hull_meV_per_atom": 0, "magnetic_order_without_4f_moments": "antiferromagnetic"}, "notes_on_the_results": {"notes": ["With 2% less and more volume (steps of 0.02 in ln V), and the shape and atoms relaxed, in the same magnetic order, the pressure changes by +2.40 and −2.07 GPa, which is a bulk modulus of 112 GPa. Each 1% of volume changes a by 0.10%, b by 0.55% and c by 0.35%.", "The integral of the spin density's size, which is 0.09 μB per atom, changes by −0.28% when squeezed and by +0.50% when stretched, so d ln m/d ln V is 0.19."]}, "run_times": {"this_property": ["Our DFT code, r²SCAN relaxation in a fixed cell, 9 runs (30 atoms, 243 k-points, spin-polarised): from 99 s (3 steps) to 3.5 min (4 steps) on 16 vCPUs (AMD EPYC), summing to 26 min."]}}